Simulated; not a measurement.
{"formula": "C8H8Cu2N8", "space_group": "P2_1/c", "property": "surface energy and band edges", "of": {"face": "(0 1 1)", "termination": "N, with N2H at 0.28 Å beneath it as cut"}, "method": {"name": "r²SCAN+rVV10 on a slab, with HSE06 for the band edges that are marked so", "program": "dft", "known_error": "In our tests on ten faces, ionisation energies were on average 0.4 eV off in HSE06 and 0.8 in r²SCAN, and up to 1.1 and 1.7 too low (MgO), and seven faces' affinities 0.3 and 0.4 eV off on average, and up to 0.9 and 1.2; the surface energy is untested."}, "notes": ["The band edges are the crystal's own, and leave out the face's states in the gap.", "The cut breaks 6.8 Cu–N (1.95 to 2.06 Å) bonds per nm², for the two new faces together.", "The slab is bare and stoichiometric. A learned potential (PET-OMat) chose its cut and starting positions, from which r²SCAN+rVV10 relaxed it, with its middle held. A reconstruction may have been missed.", "The remaining notes are on the crystal's structure and ground state.", "The gap in r²SCAN+rVV10 is typically 20 to 30% too narrow, by our tests."], "caution": "Some of these results are doubtful; see the notes after them.", "structure": {"cell": {"a": 5.961, "b": 12.711, "c": 8.429, "beta": 118.93}, "sites": [["Cu", "4e", 0.038, 0.1526, 0.4962], ["C", "4e", 0.0302, 0.0286, 0.0878], ["C", "4e", 0.0597, 0.2461, 0.3364], ["C", "4e", 0.4382, 0.5622, 0.8049], ["C", "4e", 0.479, 0.1013, 0.2545], ["N", "4e", 0.0555, 0.2013, 0.7207], ["N", "4e", 0.2914, 0.5657, 0.1319], ["N", "4e", 0.304, 0.0234, 0.2118], ["N", "4e", 0.3176, 0.0388, 0.6004], ["H", "4e", 0.0227, 0.6115, 0.4368], ["H", "4e", 0.0694, 0.0083, 0.8468], ["H", "4e", 0.3504, 0.637, 0.8017], ["H", "4e", 0.4294, 0.1803, 0.202]], "relaxed_in": "r²SCAN+rVV10", "starting_structure": "a measured one from the Crystallography Open Database", "slab": {"atoms": 156, "thickness_A": 19.1, "surface_cell": {"a": 5.96, "b": 14.82, "gamma": 82.7}}}, "values": {"surface_energy_J_per_m2": 0.5, "ionisation_energy_eV": 5.74, "electron_affinity_eV": 2.99, "ionisation_energy_hse06_eV": 6.56, "electron_affinity_hse06_eV": 2.47, "gap_at_face_eV": 2.46, "filled_surface_states_above_valence_top_eV": 0.29, "tensile_surface_stress_averaged_over_directions_N_per_m": -0.2, "outer_atoms_move_out_from_slab_middle_A": {"N": -0.58}}, "ground_state": {"method": "r²SCAN+rVV10", "program": "dft", "energy_above_hull_meV_per_atom": 247, "magnetic_order": "none"}, "notes_on_the_results": {"notes": ["Relaxing moves H atoms by up to 1.6 Å, so the values are of a face that has rearranged, and may no longer end as it was cut.", "Another cut of this face gives 0.48 J/m²."]}, "run_times": {"this_property": ["The learned potential PET-OMat, first guess at the structure, which DFT may not use (52 atoms): 29 s on 4 vCPUs (AMD EPYC).", "The learned potential PET-OMat, screening and relaxations of candidate slabs, 4 runs: from 5.0 min (at most 128 atoms, 1 face) to 17 min (at most 128 atoms, 6 faces) on 16 vCPUs (Intel Xeon), summing to 44 min.", "r²SCAN+rVV10 relaxation in a fixed cell, 8 runs (cell with vacuum): from 53 s (104 atoms, 9 k-points, 6 steps) to 2.5 min (156 atoms, 6 k-points, 13 steps) on 16 vCPUs, summing to 13 min.", "r²SCAN+rVV10 single point, 16 runs: from 10 s (52 atoms, 24 k-points) to 86 s (260 atoms, 4 k-points, cell with vacuum) on 16 vCPUs, summing to 8.0 min.", "r²SCAN+rVV10 single point with band energies, 6 runs: from 7 s (52 atoms, 12 k-points, bands at 1 k-point) to 3.2 min (260 atoms, 4 k-points, bands at 12 k-points, cell with vacuum) on 16 vCPUs, summing to 8.9 min.", "HSE06 single point with band energies (52 atoms, 24 k-points, bands at 4 k-points): 38 s on 32 vCPUs (AMD EPYC).", "HSE06 single point, 4 runs (cell with vacuum): from 40 s (52 atoms, 6 k-points) to 2.2 min (156 atoms, 2 k-points) on 16 vCPUs (AMD EPYC), summing to 6.0 min.", "Together these used 22 vCPU-hours.", "These runs were for 4 cuts of its faces together."]}}